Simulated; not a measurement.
{"formula": "NbMnIr2", "space_group": "P4/mmm", "property": "magnetic ground state among collinear orders", "method": {"name": "r²SCAN", "program": "dft", "known_error": "On metals of V to Ni other than oxides and halides in our tests, it told rightly whether a magnet has a net moment or is an antiferromagnet in 82 of 96, made strong magnets' net moments 14% too large on average, and gave moments to 13 of 22 that have no magnetic order. Its competing phases and elements may have used any of our builds. Put on one zero, their energies agreed within 0.13 meV per atom in nine of ten, but about one magnetic run in fifty ended in another state."}, "notes": ["The moments are spins alone, and a site's is that within a sphere whose radius is about 0.4 of its atom's shortest bond.", "The values with spin–orbit coupling rest on a further run, with no atom moved and the spins started along c. All the others leave it out.", "Plain r²SCAN's moments in the antiferromagnetic metals that we tested were about right where the measured ones are large, but 1 to 2 μB too high where those are about 2 μB or less. Plain r²SCAN also gives moments, small or large, to many metals that have no magnetic order."], "caution": "Some of these results are doubtful; see the notes after them.", "values": {"magnetic_order": "antiferromagnetic", "kind_of_order_is_decided_in_this_method": true, "net_moment_μB_per_formula_unit": 0.0, "site_moments_μB": {"Mn": [3.43, -3.43]}, "with_spin_orbit": {"sizes_of_spin_moments_μB": {"Mn": 3.4}}, "without_it_on_the_same_k_points": {"sizes_of_spin_moments_μB": {"Mn": 3.4}}, "list_of_orders": [{"order": "the ground state's order (spins opposed in none of the Mn–Mn pairs at 3.68 Å and all at 4.02 Å)", "energy_meV_per_magnetic_atom": -60}, {"order": "spins opposed in none of the Mn–Mn pairs at 3.68 Å and half at 4.02 Å", "energy_meV_per_magnetic_atom": -31}, {"order": "parallel spins", "energy_meV_per_magnetic_atom": 0}, {"order": "spins opposed in all of the Mn–Mn pairs at 3.68 Å and none at 4.02 Å", "energy_meV_per_magnetic_atom": 55}]}, "structure": {"cell": {"a": 4.015, "c": 3.671}, "sites": [["Nb", "1a", 0, 0, 0], ["Mn", "1c", 0.5, 0.5, 0], ["Ir", "2e", 0, 0.5, 0.5]], "relaxed_in": "r²SCAN", "starting_structure": "a calculated one from the Alexandria database"}, "ground_state": {"method": "r²SCAN", "program": "dft", "energy_above_hull_meV_per_atom": 15}, "notes_on_the_results": {"notes": ["By their coarse meshes of k-points, the list's energies can be several meV off.", "Spins are parallel out to 3.67 Å, and opposed in all of the Mn–Mn pairs at 4.02 Å and in all at 5.44 Å. The spins form alternating (110) layers, 2.8 Å apart.", "This is the lowest state found from six collinear starts. The list's distances and energies, per Mn, are from rougher runs with fewer k-points, on the structure relaxed from parallel spins. With the two compared states relaxed and with the full k-points, this state lies 63 meV per Mn below parallel spins. The list leaves out further states, from +82 up."]}}